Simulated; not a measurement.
{"formula": "HgFeHF6", "space_group": "P1", "property": "refractive index and optical absorption", "method": {"name": "r²SCAN+U by independent particles, moved to HSE06's gap, without excitons, local fields, phonons or spin–orbit coupling", "program": "dft", "known_error": "We have no test on magnets, and in our tests on 54 other crystals with direct gaps over 1.2 eV, it missed the refractive index measured below the gap by 3% on average."}, "notes": ["In a magnet one shift for all transitions is crude, and those within an ion's own shell, which colour many such crystals, are missing. If p, d or f levels of Hg form a band edge, spin–orbit coupling mixes them, which can brighten a weak or forbidden transition, though not one that parity forbids.", "Spin–orbit coupling, which is left out, narrows the band gap by an estimated 0.07 eV, and may move the onsets by as much.", "The onsets share the error of HSE06's gap. In our tests on 44 magnetic insulators of 3d metals, HSE06 missed the measured gap, mostly an edge of absorption, by 0.7 eV on average, and was usually too wide.", "The remaining notes are on the crystal's structure and ground state.", "In our tests on five chlorides and bromides, the gap in r²SCAN with a U was up to 1.5 eV too narrow. We have tested no fluoride, whose gap may be several eV too narrow.", "r²SCAN+U can choose the wrong magnetic order, or give one to a crystal that really has none."], "structure": {"cell": {"a": 4.718, "b": 5.051, "c": 5.189, "alpha": 91.93, "beta": 113.26, "gamma": 91.92}, "sites": [["Hg", "1a", 0, 0, 0], ["Fe", "1a", 0.3388, 0.4671, 0.6517], ["H", "1a", 0.8023, 0.7088, 0.4515], ["F", "1a", -0.0005, 0.2538, 0.636], ["F", "1a", 0.3218, 0.7233, 0.9303], ["F", "1a", 0.3369, 0.2816, 0.3307], ["F", "1a", 0.6224, 0.2735, 0.9354], ["F", "1a", 0.635, 0.7312, 0.5961], ["F", "1a", 0.9711, 0.7007, 0.3694]], "relaxed_in": "r²SCAN+U (U = 2.5 eV on Fe)", "starting_structure": "a calculated one from the Alexandria database"}, "values": {"refractive_index_at_long_wavelengths": 1.6, "electronic_permittivity": 2.57, "refractive_index_at_589_nm": 1.63, "refractive_index_at_589_nm_by_polarisation": {"at 45° from c": 1.6, "at 36° from a": 1.61, "at 46° from c": 1.66}, "birefringence_at_long_wavelengths": 0.055, "birefringence_at_589_nm": 0.061, "abbe_number": 35, "onset_of_direct_absorption_at_1_per_μm_eV": 4.82, "onset_above_band_gap_eV": 0.38, "onset_of_direct_absorption_at_10_per_μm_eV": 5.29, "direct_absorption_at_589_nm_per_μm": 0, "efficiency_of_an_ideal_solar_cell_0.5_μm_thick_by_direct_absorption_percent": 0.0}, "ground_state": {"method": "r²SCAN+U", "program": "dft", "energy_above_hull_meV_per_atom": 68, "magnetic_order": "antiferromagnetic"}, "notes_on_the_results": {"notes": ["Every transition is moved up by 1.37 eV, which makes the least direct gap 4.68 eV, as in HSE06. The band gap in HSE06 is 4.45 eV, and without phonons nothing is absorbed between the two.", "The transition across r²SCAN+U's least direct gap is weak: its Kane energy 2|p|²/m is 0.02 eV, as a mean over polarisations. No transition at that point up to 3.0 eV higher has a mean Kane energy of 1 eV.", "The polarisations' onsets lie close together: their spread, from where one reaches 1 per μm to where all do, is 0.04 eV.", "Up to 12 eV, the mean ε₂, smoothed by 0.1 eV, has a peak of 2.4 at 6.6 eV."]}, "run_times": {"this_property": ["HSE06 single point with band energies (18 atoms, 24 k-points, bands at 6 k-points, spin-polarised): 63 s on 16 vCPUs (Intel Xeon).", "r²SCAN+U single point with independent-particle optics (18 atoms, 168 k-points, 84-point k-mesh for the optics, 140 bands, k·p interpolation between the k-points, spin-polarised): 72 s on 16 vCPUs (Intel Xeon).", "r²SCAN+U single point with independent-particle optics (18 atoms, 168 k-points, 1 k-point for the optics, 38 empty bands, spin-polarised): 58 s on 16 vCPUs (Intel Xeon).", "Together these used 51 vCPU-minutes."]}}